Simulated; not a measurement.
{"property": "migration barrier of a dopant or an impurity", "host": "AlAs", "host_structure": "zinc-blende", "guest": "N", "defect": "interstitial N", "charge": -1, "unpaired_electrons": 0, "choice_of_charge": "A rough first look in r²SCAN tried the charges +3, +1, 0 and −1, and set aside +3, for which it had no lowest form that held its carriers. This one was taken as the lowest of the rest over part of the gap. It needn't be the stable one at a given Fermi level.", "definition": "The highest point of the lowest path that was found on which the guest can travel without end in at least one direction, counted from the defect's lowest form (a form is a relaxed local minimum), at a fixed charge and spin. As for diffusion in equilibrium, the path needn't pass through that form, though a guest that starts there has to get out of it first. The guest may take a host atom's site while that atom stays beside it (within 3.3 Å for the lowest form, unless the path has a lower one, and about 4.7 Å on the way, or 0.3 Å more in the larger cell). It leaves out the energy to form the defect, and any trapping at others.", "method": "Plane-wave PAW DFT in our DFT code, on the host's r²SCAN lattice, with the supercell fixed and all atoms free. Forms were relaxed from many starts and joined by climbing-image elastic bands, in r²SCAN at 420 eV, in 64 sites with 2×2×2 k-points. The search then went on from its low forms and hops in 216 sites with one mean-value k-point. In all it took 98 relaxations and 63 bands in r²SCAN. r²SCAN's barrier is from single points on the deciding structures, at 520 eV with 2×2×2 k-points. HSE06's adds to each of those the change from r²SCAN to HSE06 in the 64-site cell, where both relaxed the forms and the bands. HSE06 had no search of its own. The barrier has no spin polarisation. Single points at 420 eV, with the searches' k-points, then tested the lowest form and the highest saddle against r²SCAN's triplet and, if that lay under 2.5 eV above, against a start with opposite spins. Warnings about magnetism can come from those. A charged cell has a uniform background, and no correction, which would nearly cancel in a barrier. There is no zero-point, thermal, spin–orbit or added dispersion term.", "known_errors": "Against measured barriers of interstitials, r²SCAN missed 13 in covalent semiconductors, mostly silicon, by 0.11 eV on average (at worst 0.75 too low); 5 of H, Li and He in TiO₂, SnO₂ and In₂O₃ by 0.42 eV on average (at worst 1.15 too low); and 10 loosely measured ones, most in nitrides, by 0.43 eV on average (at worst 1.15 too low). HSE06 did about as well. None was of a halogen or in HfO₂, ZrO₂ or Al₂O₃, and a measured barrier can include trapping or be along a harder direction. The search can miss a lower form or path. A second one, with other random starts and twice the effort, moved 3 of 97 barriers by over 0.1 eV. VASP, on the same structures, came within 0.02 eV of 18 r²SCAN barriers of closed-shell defects in hosts with a gap, on average, and 0.11 at worst.", "migration_barrier_eV": {"r2SCAN": 1.6, "HSE06": 1.7}, "r2SCAN_barrier_is_for_travel": "in all three dimensions", "directions": {"about": "These are r²SCAN's as relaxed, and those by extent count from form A. Directions and planes are in the conventional cell, and stand for their equivalents, which together may span more dimensions than one path does. All but the lowest had a lighter search, and so are upper bounds.", "r2SCAN_barriers_by_extent_of_travel_eV": {"in all three dimensions": 1.58}}, "path": {"about": "Structures and energies here are r²SCAN's as relaxed, before the final single points, and energies count from form A. A letter stands for all of a form's copies by symmetry, and a hop may be taken either way. Up to five of the lowest forms are listed, with those on the path. Other atoms than those named may lie well off their sites.", "forms": {"A": {"r2SCAN_energy_eV": 0.0, "is": "N between the sites. Nearest to the guest are 2 Al at 1.78 to 1.83 Å and 1 As at 1.88 Å."}, "B": {"r2SCAN_energy_eV": 0.39, "is": "N 0.9 Å from a site of As, with a displaced As atom 2.1 Å from it. Nearest to the guest are 3 Al at 1.86 to 1.99 Å and 1 As at 2.06 Å."}, "C": {"r2SCAN_energy_eV": 0.61, "is": "N between the sites. Nearest to the guest are 2 Al at 1.81 to 1.88 Å and 1 As at 1.84 Å."}, "D": {"r2SCAN_energy_eV": 1.28, "is": "N 0.5 Å from a site of As, with a displaced As atom 2.7 Å from it. Nearest to the guest are 4 Al at 1.86 to 2.07 Å."}}, "hops": [{"hop": 1, "between": ["C", "A"], "largest_moves": "N by 1.5 Å and Al by 1.0 Å", "r2SCAN_energies_along_it_eV": [0.61, 0.8, 1.58, 0.65, 0.1, 0.0], "is_the_highest": true}, {"hop": 2, "between": ["A", "C"], "largest_moves": "Al by 1.4 Å and N by 0.8 Å", "r2SCAN_energies_along_it_eV": [0.0, 0.1, 0.24, 0.72, 0.79, 0.66]}, {"hop": 3, "between": ["A", "A"], "largest_moves": "N by 1.9 Å and As by 1.2 Å", "r2SCAN_energies_along_it_eV": [0.0, 0.0, 0.52, 0.52, 0.08, 0.03, 0.0]}], "a_sequence_of_hops_that_repeats": [1, 2, 3], "at_the_highest_saddle": "Nearest to the guest are 2 Al at 1.78 to 1.92 Å."}, "r2SCAN_as_relaxed_by_sites_in_the_supercell_eV": {"64": 1.58, "216": 1.57, "64, for the larger cell's form and saddle": 1.58}, "structures": {"about": "The cells are the host's r²SCAN ones. The atoms are those within 4.5 Å of the guest, in Å from it, as r²SCAN relaxed them. The saddle needn't lie beside the lowest form.", "space_group": "F-43m (216)", "conventional_cell_ang": [[5.678, 0.0, 0.0], [0.0, 5.678, 0.0], [0.0, 0.0, 5.678]], "supercell_ang": [[0.0, 0.0, 17.034], [17.034, 0.0, 0.0], [0.0, 17.034, 0.0]], "lowest_form": ["N 0.00 0.00 0.00", "Al -0.40 1.23 -1.23", "Al -0.28 -1.28 1.28", "As 1.82 -0.36 0.36", "As -1.69 2.83 0.09", "As -1.69 -0.09 -2.83", "As -1.63 -0.08 2.95", "As -1.63 -2.95 0.07", "Al 2.85 1.40 1.58", "Al 2.85 -1.58 -1.40", "Al -3.02 1.36 1.53", "Al -3.02 -1.53 -1.36", "As 1.20 2.62 -2.62", "As 1.25 2.74 2.90", "As 1.25 -2.90 -2.74", "As 1.13 -2.86 2.86", "As -4.42 -0.09 0.09", "Al -0.19 4.16 1.49", "Al -0.19 -1.49 -4.16"], "highest_saddle": ["N 0.00 0.00 0.00", "Al 1.69 -0.46 0.34", "Al -0.92 -0.08 -1.68", "As 0.07 1.19 1.95", "As 0.29 -2.12 -0.96", "Al -1.33 2.59 0.57", "As -2.79 1.21 -0.83", "As 3.14 1.09 -0.89", "Al -1.21 -3.26 0.55", "Al -1.24 -0.30 3.36", "As -2.61 -1.75 1.93", "Al 1.65 2.50 -2.26", "As 0.20 1.07 -3.61", "As 3.02 -1.73 1.97", "As 0.19 3.92 -0.86", "Al -4.08 -0.31 0.56", "Al 1.72 -3.31 -2.45", "Al 1.60 2.53 3.34"]}, "warnings_in_any_run_including_those_set_aside": {"cutoff_below_recommended": "The cutoff of 420 eV is below the recommended 500 eV.", "lost_moment": "An atom or the cell lost its initial magnetic moment.", "neb_end_point": "The last end point is at least 0.429 eV higher than another geometry on the same side of the energy maximum, so the barrier from this end point is underestimated."}, "run_times": ["a first look at one charge, with several r²SCAN relaxations side by side, in our DFT code (65 atoms): 680 s on 16 vCPUs (AMD EPYC).", "a stretch of the search, which is many r²SCAN relaxations and elastic bands, in our DFT code, 5 runs (65 to 217 atoms): 1,379 to 6,984 s each on 16 vCPUs (AMD EPYC).", "r²SCAN single point, in our DFT code, 2 runs (65 atoms): 44 to 47 s each on 16 vCPUs (AMD EPYC).", "r²SCAN single point, at the higher cutoff and on the finer mesh, in our DFT code, 3 runs (217 atoms): 333 to 358 s each on 16 vCPUs (AMD EPYC).", "relaxations in r²SCAN and then in HSE06, in our DFT code (65 atoms): 584 s on 16 vCPUs (Intel Xeon).", "elastic bands in r²SCAN and then in HSE06, with their ends' relaxations, in our DFT code, 2 runs (65 atoms): 1,445 to 3,058 s each on 16 vCPUs (AMD EPYC, Intel Xeon).", "HSE06 single point, in our DFT code (65 atoms): 177 s on 16 vCPUs (AMD EPYC).", "r²SCAN single points that test a closed shell against spin-polarised states, in our DFT code (217 atoms): 1,053 s on 16 vCPUs (AMD EPYC).", "r²SCAN and HSE06 single points that test a closed shell against spin-polarised states, in our DFT code, 2 runs (65 atoms): 1,124 to 1,216 s each on 16 vCPUs (AMD EPYC)."]}